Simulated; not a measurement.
{"formula": "Ba2MgBi2", "space_group": "Cmc2_1", "property": "Seebeck coefficient against doping and temperature", "of": {"carriers": "holes"}, "method": {"name": "Boltzmann equation at a constant relaxation time, on HSE06's bands with spin–orbit coupling, as our own script fitted them to its levels and r²SCAN's", "program": "The DFT code and BoltzTraP2 26.3.1", "known_error": "In our tests on 16 doped crystals with gaps under 1 eV in r²SCAN, it missed 66 measured coefficients by 20 μV/K in the median, and nine in ten by under 70. Our checks add no k-points between the lines that a note describes, so a value can occasionally be off by several times what they show, above all where many bands cross near an edge, as in a supercell."}, "notes": ["The undoped values hang on the gap, and the coefficient above all on the assumption that electrons and holes have the same relaxation time. At 300 K they hold only for a perfect crystal, since a real one's defects can outnumber so few carriers.", "Each mass is that of one parabolic band with as many holes and the same conductivity or Seebeck coefficient. Those are of the holes alone, and count the undoped crystal's own among them.", "The values without an axis are for grains of all orientations side by side.", "While one sign of carrier conducts, the coefficient depends on how the relaxation time changes with energy, and not on its length. The second set of values has scattering in proportion to the density of states, which in doped crystals missed measurements by more, nearly always falling short, and sometimes had the wrong sign.", "Doping only moves the Fermi level in the static crystal's bands, which is crude at 10²¹ per cm³. Phonon drag and polarons are left out, and whether the crystal can be so doped or so heated isn't calculated.", "The remaining notes are on the crystal's structure and ground state.", "The ground state's two gaps alone don't show whether spin–orbit coupling has inverted the bands.", "Without spin–orbit coupling, the gap in r²SCAN+rVV10 of a compound of Pb, Bi or Po can be far wider than the real one, as it is in PbTe and Bi₂Te₃.", "With spin–orbit coupling a gap in r²SCAN+rVV10 is usually too narrow, unless the bands are inverted, so it needn't be nearer the real one than the gap without."], "values": {"net_doping_per_cm3": [1e+18, 1e+19, 1e+20, 1e+21], "seebeck_coefficient_microvolt_per_K": {"300 K": [375, 204, 93, 14], "600 K": [470, 323, 157, 30], "900 K": [23, 342, 200, 49]}, "seebeck_coefficient_with_scattering_by_density_of_states_microvolt_per_K": {"300 K": [270, null, 42, -7], "600 K": [234, 214, 85, -8], "900 K": [-197, 158, 122, -1]}, "seebeck_coefficient_by_axis_microvolt_per_K": {"a": {"300 K": [366, 196, 87, 17], "600 K": [471, 313, 151, 34], "900 K": [27, 338, 196, 54]}, "b": {"300 K": [null, 198, 86, 17], "600 K": [465, 312, 148, 34], "900 K": [127, 346, 194, 52]}, "c": {"300 K": [424, 251, 115, 4], "600 K": [472, 362, 181, 19], "900 K": [-64, 346, 216, 39]}}, "conductivity_over_relaxation_time_1e18_per_ohm_m_s": {"300 K": [0.078, 0.69, 5.5, 32], "600 K": [0.062, 0.57, 5.1, 30], "900 K": [0.21, 0.53, 4.6, 28]}, "conductivity_over_relaxation_time_by_axis_1e18_per_ohm_m_s": {"a": {"300 K": [0.14, 1.2, 8.6, 47], "600 K": [0.1, 0.93, 7.9, 45], "900 K": [0.32, 0.83, 7.1, 43]}, "b": {"300 K": [null, 0.57, 4.2, 23], "600 K": [0.049, 0.45, 3.8, 22], "900 K": [0.14, 0.39, 3.4, 20]}, "c": {"300 K": [0.03, 0.3, 3.6, 25], "600 K": [0.036, 0.34, 3.6, 24], "900 K": [0.18, 0.37, 3.4, 22]}}, "undoped_seebeck_coefficient_microvolt_per_K": {"300 K": -393, "600 K": -178, "900 K": -101}, "undoped_seebeck_coefficient_with_scattering_by_density_of_states_microvolt_per_K": {"300 K": -734, "600 K": -361, "900 K": -228}, "undoped_seebeck_coefficient_by_axis_microvolt_per_K": {"a": {"300 K": -75, "600 K": -110, "900 K": -104}, "b": {"300 K": null, "600 K": -124, "900 K": 13}, "c": {"300 K": -712, "600 K": -317, "900 K": -176}}, "undoped_conductivity_over_relaxation_time_1e18_per_ohm_m_s": {"300 K": 8.4e-05, "600 K": 0.024, "900 K": 0.22}, "undoped_conductivity_over_relaxation_time_by_axis_1e18_per_ohm_m_s": {"a": {"300 K": 9.1e-05, "600 K": 0.032, "900 K": 0.33}, "b": {"300 K": 7.6e-05, "600 K": 0.018, "900 K": 0.14}, "c": {"300 K": 8.3e-05, "600 K": 0.023, "900 K": 0.2}}, "undoped_carriers_of_each_sign_per_cm3": {"300 K": 280000000000000.0, "600 K": 1.3e+17, "900 K": 1.6e+18}, "fermi_level_below_the_valence_band_top_eV": {"300 K": [-0.04, 0.03, 0.14, 0.44], "600 K": [-0.16, -0.04, 0.11, 0.43], "900 K": [-0.25, -0.13, 0.07, 0.41]}, "conductivity_mass_in_electron_masses": {"300 K": [0.36, 0.41, 0.52, 0.89], "600 K": [0.48, 0.49, 0.55, 0.93], "900 K": [0.56, 0.57, 0.61, 1.0]}, "seebeck_mass_in_electron_masses": {"300 K": [0.4, 0.46, 0.71, 0.45], "600 K": [0.59, 0.61, 0.7, 0.51], "900 K": [0.66, 0.66, 0.69, 0.55]}, "highest_power_factor_over_relaxation_time_1e10_W_per_m_K2_s": {"300 K": 4.7, "600 K": 13, "900 K": 20}, "doping_at_that_power_factor_per_cm3": {"300 K": 1e+20, "600 K": 1e+20, "900 K": 2e+20}, "seebeck_coefficient_at_that_power_factor_microvolt_per_K": {"300 K": 88, "600 K": 136, "900 K": 158}, "with_a_coefficient_of_at_least_100_microvolt_per_K": {"highest_power_factor_over_relaxation_time_1e10_W_per_m_K2_s": {"300 K": 4.7}, "doping_at_that_power_factor_per_cm3": {"300 K": 8e+19}, "seebeck_coefficient_at_that_power_factor_microvolt_per_K": {"300 K": 101}}, "gap_of_these_bands_eV": 0.47}, "structure": {"cell": {"a": 4.996, "b": 18.659, "c": 8.538}, "sites": [["Ba", "4a", 0, 0.0325, 0], ["Ba", "4a", 0, 0.205, 0.3254], ["Mg", "4a", 0, 0.4076, 0.148], ["Bi", "4a", 0, 0.1686, 0.7278], ["Bi", "4a", 0, 0.4372, 0.7929]], "relaxed_in": "r²SCAN+rVV10", "starting_structure": "a calculated one from the Open Quantum Materials Database"}, "ground_state": {"method": "r²SCAN+rVV10", "program": "dft", "energy_above_hull_meV_per_atom": 0, "magnetic_order": "none"}, "notes_on_the_results": {"notes": ["The bands are r²SCAN's, corrected by a fit to HSE06's own levels at 36 k-points. Near the edges the fit misses a point that is left out of it by about 5 meV, on average.", "The bands have a gap of 0.47 eV, against a gap of 0.47 eV in r²SCAN with spin–orbit coupling. HSE06 was made self-consistent on a thin k-mesh, which can widen a narrow gap by about 0.05 eV.", "Within 0.3 eV of their top, the valence bands have maxima at Γ (one valley) and at a point near k = (0, 0.07, 0) (2 valleys, in one spin–orbit branch, 0.10 eV lower). Here k is in the reciprocal axes of the conventional cell. Valleys with a barrier of under 15 meV between them count as one. Where the coupling parts the spins, a valley that is named for a point may lie beside it. Where two bands cross, the interpolation can make the crossing look like a valley.", "The sums count the calculated bands' states within 1.2 eV of the band edges, with BoltzTraP2's limit on the Fermi function's argument (fd._FD_XMAX) set to 60. For the second set, our script finds the mean squared velocity at each energy in bins of 0.005 meV, on up to eight randomly shifted k-meshes.", "BoltzTraP2 interpolated the bands from 485 k-points that symmetry leaves distinct, and misses further points near the edges by about 1 meV. The crystal's lattice planes lie up to 9.3 Å apart, so each k-point near a band edge was put on a line of 16 across the zone, at right angles to those planes. As a check, the sums were repeated with lines of half as many, and with a Fourier series that is smoother from one line to the next, each time with other random shifts. That changes the given tables of Seebeck coefficients and conductivities by 5% or less, with a coefficient's size taken as at least 86 μV/K and at most 500. Any that it changes by over 5%, or doesn't give, is null, as is an axis's coefficient wherever its conductivity is. So is any mass or power factor that rests on one, or itself changes by over 10%, or whose best doping isn't settled.", "The undoped crystal's own electrons and holes change the coefficient by 10 μV/K or more up to 10¹⁸ per cm³ at 600 K and up to 10¹⁹ at 900 K, and the second set's often at heavier doping and lower temperature too. Those values hang on the gap, and on giving electrons and holes the same relaxation time.", "The highest power factor is sought among the dopings of 10¹⁷ to 10²¹ per cm³ that give the coefficient the carriers' own sign, and leave the Fermi level within 0.5 eV of the gap. At 300 K its coefficient is under 100 μV/K in size, so the carriers' own conduction of heat would leave a poor thermoelectric."]}, "run_times": {"this_property": ["r²SCAN single point, 2 runs (10 atoms): 17 s (24 k-points) and 34 s (144 k-points) on 4 vCPUs (AMD EPYC).", "r²SCAN single point with band energies (10 atoms, 60 k-points, bands at 102 k-points): 25 s on 16 vCPUs (AMD EPYC).", "r²SCAN single point with band energies (10 atoms, 60 k-points, bands at 11 k-points): 23 s on 4 vCPUs (AMD EPYC).", "r²SCAN+SOC single point with band energies, 6 runs (10 atoms, 48 k-points): from 16 s (bands at 21 k-points) to 71 s (bands at 75 k-points) on 16 vCPUs, summing to 4.0 min.", "Gaussian-process model of a hybrid's correction to the bands, 3 runs: 1 to 2 s each on 4 vCPUs (AMD EPYC), summing to 4 s.", "HSE06+SOC single point with band energies, 2 runs (10 atoms, 12 k-points, light settings): 4.0 min (bands at 18 k-points) and 6.2 min (bands at 12 k-points) on 16 vCPUs (Intel Xeon).", "r²SCAN+SOC single point with band energies, 3 runs (10 atoms, 48 k-points): from 1.9 min (bands at 109 k-points) to 1.9 min (bands at 110 k-points) on 16 vCPUs (Intel Xeon), summing to 5.8 min.", "BoltzTraP2, band interpolation and Boltzmann transport, 3 runs (10 atoms, 16 bands): from 30 s to 49 s (both of those: 485 irreducible k-points) on 4 vCPUs (AMD EPYC), summing to 2.0 min.", "BoltzTraP2, band interpolation and search for valleys (10 atoms, 16 bands, 162 irreducible k-points): 10 s on 4 vCPUs (AMD EPYC).", "Together these used 5.7 vCPU-hours."]}}